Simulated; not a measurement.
{"formula": "La3Ag4Si2", "space_group": "C2/m", "property": "plasma frequency and Fermi velocity", "method": {"name": "r²SCAN", "program": "The DFT code and BoltzTraP2 26.3.1", "known_error": "In our tests on 28 metals, its plasma frequencies missed the measured ones by 13% in the median and were mostly too high, most of all in the magnets Fe and FeSn, at 1.7 and 2.6 times the measured."}, "notes": ["BoltzTraP2 interpolated the bands from 262 irreducible k-points. The sums over the Fermi surface are at 300 K, without spin–orbit coupling. The plasma frequency is Drude's, unscreened. All electrons are taken to have one mean free path λ, which isn't calculated. Correlations that make electrons heavier are left out."], "structure": {"cell": {"a": 11.333, "b": 4.515, "c": 8.986, "beta": 109}, "sites": [["La", "2a", 0, 0, 0], ["La", "4i", 0.332, 0, 0.3411], ["Ag", "4i", 0.0546, 0, 0.3818], ["Ag", "4i", 0.2853, 0, 0.9375], ["Si", "4i", 0.3937, 0, 0.7226]], "relaxed_in": "r²SCAN", "starting_structure": "a calculated one from the Alexandria database"}, "values": {"plasma_frequency_eV": 2.58, "rms_fermi_velocity_1e5_m_per_s": 4.66, "resistivity_times_mean_free_path_1e-16_ohm_m2": 37.3, "lowest_plasma_frequency_eV": 1.88, "highest_plasma_frequency_eV": 2.87, "resistivity_times_mean_free_path_along_best_axis_1e-16_ohm_m2": 31.0, "resistivity_times_mean_free_path_along_worst_axis_1e-16_ohm_m2": 54.8}, "ground_state": {"method": "r²SCAN", "program": "dft", "energy_above_hull_meV_per_atom": 29, "magnetic_order": "none"}, "notes_on_the_results": {"notes": ["The plasma frequency is 2.87 eV at 5° from [10−1], 2.85 along b and 1.88 at 9° from [101], with a root mean square of 2.58. On their own k-mesh, these sums have 0.28 states per eV and atom at the Fermi level.", "The resistivity times λ is 31.0 × 10⁻¹⁶ Ω m² at 2° from [10−1], 33.3 along b and 54.8 at 12° from [101], with a harmonic mean of 37.3."]}, "run_times": {"this_property": ["r²SCAN single point with band energies, 3 runs (9 atoms, 240 k-points): from 10 s (bands at 112 k-points) to 17 s (bands at 262 k-points) on 16 vCPUs (AMD EPYC), summing to 43 s.", "BoltzTraP2, band interpolation and Boltzmann transport, 2 runs (9 atoms, 6 bands): 2 s (262 irreducible k-points) and 3 s (112 irreducible k-points) on 4 vCPUs (AMD EPYC).", "Together these used 12 vCPU-minutes."]}}